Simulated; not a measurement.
{"formula": "Zr2MnGa2", "space_group": "P4/mbm", "property": "electric field gradients and quadrupole couplings", "method": {"name": "r²SCAN", "program": "dft", "known_error": "In our tests on 74 crystals, none a known magnet or with a U, 83 quadrupole couplings lay typically 10% from the measured ones, but small ones can be far off, and in four salts with nearly degenerate d orbitals Fe's Mössbauer splittings were mostly 1.6 to 3 times too large."}, "notes": ["The gradients are for atoms at rest. Vzz is the tensor's principal value of largest size. A coupling is the size of eQVzz/h, for the isotope's tabulated quadrupole moment Q (Stone, IAEA, INDC(NDS)-0833, 2021).", "The remaining notes are on the crystal's structure and ground state.", "r²SCAN can give a metal moments that are too large, or that the real one lacks, and can choose the wrong order."], "caution": "Some of these results are doubtful; see the notes after them.", "values": {"sites": {"Zr": {"Vzz_1e21_V_per_m2": -4.86, "asymmetry": 0.63, "isotope": "91Zr", "quadrupole_coupling_size_MHz": 20.7, "highest_NQR_line_MHz": 5.82}, "Mn": {"Vzz_1e21_V_per_m2": 2.78, "asymmetry": 0.1, "isotope": "55Mn", "quadrupole_coupling_size_MHz": 22.2, "highest_NQR_line_MHz": 6.63}, "Ga": {"Vzz_1e21_V_per_m2": -3.51, "asymmetry": 0.67, "Vzz_axis": "along c", "isotope": "69Ga", "quadrupole_coupling_size_MHz": 14.5, "highest_NQR_line_MHz": 7.78}}}, "structure": {"cell": {"a": 6.775, "c": 4.013}, "sites": [["Zr", "4g", 0.1725, 0.6725, 0], ["Mn", "2b", 0, 0, 0.5], ["Ga", "4h", 0.3688, 0.8688, 0.5]], "relaxed_in": "r²SCAN", "starting_structure": "a calculated one from the Alexandria database"}, "ground_state": {"method": "r²SCAN", "program": "dft", "energy_above_hull_meV_per_atom": 36, "magnetic_order": "antiferromagnetic", "kind_of_order_is_decided_in_this_method": false}, "notes_on_the_results": {"notes": ["By Löwdin's projections, Ga's p orbital along the axis of Vzz holds 0.96 electrons, and the two across it 0.89 each on average. These counts move charge from anions to cations, so they compare only between sites with like neighbours, and to about 0.03 electron. In our tests an imbalance of under 0.2 electron followed the gradient poorly.", "At Zr and Mn, a coarser mesh of k-points may change the gradient by up to a quarter, or by 0.04 × 10²¹ V/m² where it is small.", "The gradients are those of the magnetic state, whose order, uneven filling of the orbitals or slight distortion can give a site a gradient or an asymmetry that the structure's symmetry forbids. Where it makes a site's atoms differ, the largest is given. Vzz runs from −3.51 to −2.99 at Ga and from −4.86 to −4.70 at Zr. An NQR line leaves out the hyperfine field of that order, which would split it.", "The remaining notes are on the crystal's structure and ground state.", "The magnetic order is undecided, since the lowest states are too close to rank with confidence.", "In its magnetic order, a distortion strains the crystal by up to 0.4%, which is averaged out in the structure that is given."]}, "run_times": {"this_property": ["r²SCAN single point with electric field gradients, 2 runs (20 atoms, spin-polarised): 52 s (256 k-points) and 4.3 min (500 k-points) on 16 vCPUs.", "r²SCAN single point (20 atoms, 256 k-points, spin-polarised): 2.2 min on 16 vCPUs (Intel Xeon).", "Together these used 2.0 vCPU-hours."]}}